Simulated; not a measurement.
{"formula": "Cs3Pr2PmS6", "space_group": "C2/m", "property": "point defect", "of": {"defect": "Mg on Pr's site"}, "method": {"name": "r²SCAN+rVV10 supercell at one k-point, searched from several starting structures in PBEsol, corrected for its size, and set against HSE06's band edges", "program": "VASP 6.6.1, with our DFT code for the band edges and the permittivity, and pydefect 0.10.1 for the correction", "known_error": "Twenty-four acceptors' levels were 0.26 eV from measured ones on average, and mostly too deep; formation energies were 0.5 eV off for Schottky and Frenkel pairs, nearly all in halides, and a like calculation of neutral oxygen vacancies was 0.8 eV off."}, "notes": ["Charges from +3 to −1 were calculated, in a supercell of 48 atoms whose images lie 11.9 Å apart. There, at one mean-value k-point, away from Γ, VASP relaxed 20 defect structures with PBEsol, and then, with r²SCAN+rVV10, the best at each charge that the defect held. A relaxation stops, often at its first step in the second functional, once it is predicted to gain under 4 meV more in the first or 8 meV in the second, and that gain is counted. One that runs out of steps may have up to 50 meV left. The size correction (after Kumagai and Oba) uses a static permittivity of 8.7 to 14.4 by axis.", "The remaining notes are on the crystal's structure and ground state.", "Pr and Pm are calculated as trivalent, with their 4f electrons held in the core, so those moments and levels are left out. Their PAW files are pslibrary's, regenerated with an added f projector that was set by agreement with VASP.", "The gap in r²SCAN+rVV10 is usually too narrow, but the 4f levels that are left out, above all Pr's and Tb's, can really lie inside a wide gap, and make the real one narrower still."], "caution": "Some of these results are doubtful; see the notes after them.", "structure": {"cell": {"a": 7.309, "b": 12.66, "c": 8.42, "beta": 106.81}, "sites": [["Cs", "2a", 0, 0, 0], ["Cs", "4g", 0, 0.3327, 0], ["Pr", "4h", 0, 0.1667, 0.5], ["Pm", "2d", 0, 0.5, 0.5], ["S", "4i", 0.2336, 0, 0.6893], ["S", "8j", 0.2278, 0.3352, 0.6891]], "relaxed_in": "r²SCAN+rVV10", "starting_structure": "a calculated one from the Alexandria database"}, "values": {"host_band_gap_eV": 3.0, "stable_charges": [3, 1, -1], "further_charges_may_be_stable": true, "transition_levels": [{"charges": "+3/+1", "above_valence_band_eV": 0.55, "below_conduction_band_eV": 2.45}, {"charges": "+1/-1", "above_valence_band_eV": 0.84, "below_conduction_band_eV": 2.17}], "formation_energy_with_fermi_level_at_valence_band_top_eV": {"+3": -0.24, "+2": 0.51, "+1": 0.86, "-1": 2.54}, "formation_energy_with_fermi_level_in_mid_gap_eV": 1.04, "growth_for_these_energies": {"favours_the_defect": "most", "chemical_potentials_from_elements_at_0_K_eV": {"Mg": -3.13, "Pr": -5.8}, "in_equilibrium_with": ["solid CsPrS₂ from the Materials Project", "solid Cs₂S₃ from the Materials Project", "solid MgS from the Materials Project", "solid Cs₂Mg₃S₄ (structure by analogy)"]}}, "ground_state": {"method": "r²SCAN+rVV10", "program": "our DFT code", "energy_above_hull_meV_per_atom": 3, "magnetic_order_without_4f_moments": "none"}, "notes_on_the_results": {"notes": ["Aligned by the mean electrostatic potential, HSE06's valence-band top lies 0.38 eV below r²SCAN+rVV10's, and its conduction-band bottom 0.21 eV above r²SCAN+rVV10's, whose gap is 2.41 eV with the supercell's settings. The 4f electrons of Pr and Pm are held in the core, so any band edge, level or trapping that they would bring is left out. Unless it is said below, a deep level stays put while those edges move, so its depth changes by that edge's shift.", "The level (+3/+1) takes more than one electron at once (negative U), and there the charge +2 lies 0.20 eV higher. The level (+1/−1) takes more than one electron at once, but there the charge 0 lies 0.03 eV higher with its hole self-trapped (and its self-interaction taken out), so near that a negative U isn't shown.", "At a charge of −1, it has 6 S at 2.77 to 2.86 Å, where Pr had 6 S at 2.89 Å. At a charge of +1, it has 6 S at 2.50 to 2.92 Å, where Pr had 6 S at 2.89 Å, and lies 0.5 Å off the site, and 2 S atoms have moved 0.9 Å towards the defect's site, and two S have formed a bond of 2.14 Å. At a charge of +3, it has 4 S at 2.41 to 2.48 Å, where Pr had 6 S at 2.89 Å (of which 2 S are now 3.46 Å away), and lies 1.1 Å off the site, and one S atom has moved 2.2 Å towards the defect's site, and two S have formed a bond of 2.09 Å.", "These energies put the crystal 3 meV per atom above its competing phases of other formulas, which is within the functional's error, so it is taken as level with them, which narrows the chemical potentials' range or fixes them.", "The following capture's numbers are only for information, and aren't settled, since one of its two states is never stable. At a charge of 0 the defect can capture an electron from the conduction-band bottom, which frees 2.19 eV. The atoms then move, by 4.5 amu^½ Å in mass-weighted distance, and give 0.94 eV to phonons, so the emission peaks at 1.25 eV. Of that relaxation, 0.22 eV is the correction for the cell's size, mostly for the ions' polarisation beyond it. The motion and its forces are only those within the cell. By the forces that set off that motion, the phonons' mean energy is 24 meV, and so the Huang–Rhys factor is 39. That makes the band 0.36 eV wide at half its height in the cold, and 0.54 eV at 300 K. The two states' parabolas cross 0.41 eV up, which is the classical barrier to capture without light. Any error in HSE06's gap passes into these energies. This capture is at the level (0/−1), 0.81 eV above the valence-band top and 2.19 eV below the conduction-band bottom. That isn't among the levels above, since the state at a charge of 0 misses being stable by 0.03 eV where it comes nearest. In that state the hole traps itself. It is shared by two S, which close from 3.79 to 3.14 Å and hold 43% of its orbital each.", "With the Fermi level at the valence-band top, the formation energy is 1.73 eV at a charge of 0. By these runs that charge is never stable.", "With the Fermi level less than 0.08 eV above the valence-band top, or less than 0.46 eV below the conduction-band bottom, its energy is below zero, so it would form until it had pushed the Fermi level back.", "This Mg has no valence electron left to give once the defect's charge is −1, so at +1 and +3 the further holes are on the host's atoms. Only the nearest neighbours are listed, so longer bonds may be left out. HSE06 often makes so wide a gap too narrow, by a few tenths of an eV or, in the widest, by over 2 eV, so levels may lie further from one edge or both than is given, and one just inside the true gap may be missed. The edges' error also passes into the formation energies of charged states, and of those with a shallow or localised carrier."]}, "run_times": {"this_property": ["Our DFT code, r²SCAN single point, 2 runs (12 atoms): 15 s (30 k-points) and 28 s (100 k-points) on 4 vCPUs (Intel Xeon).", "Our DFT code, r²SCAN single point with band energies, 2 runs (12 atoms, 30 k-points): 12 s (bands at 77 k-points) and 14 s (bands at 51 k-points) on 16 vCPUs (Intel Xeon).", "Our DFT code, r²SCAN single point with band energies, 2 runs (12 atoms): 18 s (48 k-points, bands at 4 k-points) and 29 s (30 k-points, bands at 36 k-points) on 4 vCPUs (Intel Xeon).", "Our DFT code, HSE06 single point with band energies (12 atoms, 30 k-points, bands at 5 k-points): 2.4 min on 16 vCPUs (AMD EPYC).", "Our DFT code, r²SCAN DFPT Γ-point phonons, permittivity and Born charges with their ground state (12 atoms, 45 k-points, 288-point k-mesh for the field's response in a reduced basis, 336-point k-mesh for the sum of the electric susceptibility): 4.1 min on 16 vCPUs (AMD EPYC).", "pydefect, finite-size charge corrections, 26 runs: 1 to 2 s each on 4 vCPUs (AMD EPYC), summing to 40 s.", "Its runs, timed or not, include those on the perfect crystal, and any on an element, but not those behind its hull of competing phases."]}}